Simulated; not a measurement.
{"series": "Guests put into the same voids of amorphous W₂C, in which only the guest changes", "guest": "Sb", "host": "amorphous W₂C", "what": "One extra Sb atom, put in turn into each cell's roomiest void and the roomiest that lies 4.5 Å or more from that, and the lowest way that was found out of the place in which it comes to rest. That can be the site of a host atom, which it has pushed away. These are single hops, often uphill or with neighbours moving too, and not a path across the film.", "method": "Plane-wave PAW DFT in our DFT code, in neutral cells at the host's own lattice, with a Gaussian smearing of 0.1 eV and no vibrational terms. r²SCAN relaxed the atoms to about 0.025 eV/Å, and ran climbing-image elastic bands to 0.06, at the one k-point (¼, ¼, ¼) and without the program's default test that a top has only one unstable direction. Its energies are single points with a search for lower electronic states, on a shifted 2×2×2 mesh, with a smooth cutoff centred on 510 eV, and are extrapolated to no smearing. PBEsol and RPBE have the same structures, scaled to the host's volume in that functional, with no relaxation or search of their own, so a very low barrier can come out negative. They start from r²SCAN's state, or for a foreign guest from V to Ni afresh, with a moment on it.", "search": "The learned potential PET-MAD-S 1.6 let the guest fall, up to six times, to any lower state that it found within 2 Å or behind a barrier under 0.3 eV. It then pulled it in up to 16 directions until it rested in a well 2 Å or more away, and relaxed up to six of those paths. r²SCAN ran up to four of the lowest. From r²SCAN's start, another learned potential then made bands to up to 32 points around the guest, and r²SCAN ran up to three of the lowest. Where r²SCAN met a lower start, both searches proposed again from there, for up to six rounds in all. r²SCAN's lowest band from the last start that moves the guest 1.8 Å or more is given, with any that ends in a well preferred.", "definitions": "The solution energy is the cell's with the guest, less the host's and that of an atom of the guest's element. Where the host relaxed to a lower state once the guest was taken out, that state is the reference (host_settled_by_eV). The barrier is the path's top over its start, and the top over the element is the sum of those two. Any settling of the glass along the path counts in its top and end. Where the guest's resting place includes the chief moves of a still lower state, which the same cell reached once a guest was taken out in another run, that one is the reference (host_settled_in_another_run_by_eV). An element's reference is its crystal, relaxed in each functional: rhombohedral Sb. A rate is (kT/h) exp(−barrier/kT), with that prefactor assumed, for a guest that is already at the start. It ignores the hop back, and so is no rate of diffusion. Neighbours lie within 0.45 Å of the sum of the two covalent radii. Charges and volumes are Bader's, and are null where the program warned of unstable basins at or beside the guest, and for Be, whose charges proved erratic. Moments are Hirshfeld's, and in a host that is otherwise no magnet a small one on the cell alone may be an artefact. atoms_near lists those within 3.6 Å of the guest, by their x, y and z from it in Å. band is at the one k-point, and gives each image's distance of the guest from its start in Å, and its energy in eV. Of the other bands, an unfinished one was usually stopped as too high, so its top is no saddle, and one to no well ends under 0.05 eV below its top. band's_warnings are the program's own codes. estimated_change_at_a_relaxed_volume_eV comes from the pressures and the bulk modulus, and isn't included in any value.", "lab_check": "This missed its check. It rests on three loose measurements of Cu's activation energy, with a mark of 25% on average. The last probably includes the energy of solution, and our mean top over the element is 58% under it. We found no value that we could use for amorphous Ta–N, Ta–Si–N, Ti–Si–N, W–N or a carbide. In 32 scored cases in metallic glasses the same barrier was on average 53% off, and too low in all. So these single hops' barriers and rates shouldn't be taken for those of long-range diffusion. No solution energy was checked.", "known_errors": "Sites differ, so in nitrides and carbides a case's mean solution energy has a standard error of about 0.24 eV (34% of its typical size), and its mean barrier one of 0.23 eV (18%). In other hosts those are 0.16 eV (26%) and 0.18 eV (16%). A missed path leaves a barrier too high, and a missed site leaves a solution energy too high and usually its barrier too low. A settling of the glass that no run exposed counts as binding, and leaves a solution energy too low. The later rounds of the search lowered the first round's top by over 0.1 eV in 161 of 791 voids. In 5% of hops the motion across the top is chiefly the host's, so the barrier of the guest's own step may differ. In 15 cases, a search twice as hard from another seed moved 90 solution energies by a mean of 0.24 eV (31% of their mean size): 22 down and 14 up by over 0.1 eV, and at worst by 2.0. It moved 88 barriers by a mean of 0.29 eV (22% of their mean size): 22 down and 24 up by over 0.1 eV, and at worst by 2.5. It moved those 15 cases' mean barriers by a mean of 0.16 eV (12% of their mean size). Going from the one k-point to the mesh moved 1309 barriers of voids and vacancies by a mean of 0.05 eV (5% of their mean size), and a 3×3×3 mesh then moved 16 voids' barriers by a mean of 0.02 eV (1% of their mean size). VASP's r²SCAN, on the same structures, differed from 23 barriers by a mean of 0.005 eV (0.5% of their mean size). The test of a top's order left 13 voids' barriers unchanged, 12 of them in metallic glasses. Three more, in trial cells of nitrides, gave no comparison, as the repeat found a lower start. No larger cell was tried.", "the_host": {"cells": "3 periodic cells with no surface, chosen from four or five for a low energy and no strong Bragg peak, though so small a cell can be partly ordered or demixed. Learned potentials quenched them from the melt (NEP89, under 1 GPa, at about 200 and 800 K/ps). The learned PET-MAD-S 1.6 annealed each briefly and kept whichever of 510 or more local disturbances, swaps of unlike atoms among them, lowered it, and r²SCAN relaxed it to about zero stress. Such a glass can still settle further, and a deposited film can be more porous, less pure or crystalline.", "atoms_in_a_cell": {"C": 36, "W": 72}, "in_r²SCAN_without_spin": {"density_g_cm3": 16.52, "one_cell's_rough_bulk_modulus_GPa": 310, "states_at_the_Fermi_level_per_eV_and_atom": 0.44, "mean_Bader_charges_e": {"C": -1.6, "W": 0.8}}}, "over_the_voids": {"solution_energy_eV": {"count": 6, "mean": {"r²SCAN": 2.7, "PBEsol": 2.35, "RPBE": 2.65}, "r²SCAN's_range": [1.21, 4.34], "r²SCAN's_standard_error": 0.44, "methods'_agreement_beyond_0.05_eV": {"on_each_member's_sign": {"agree": 6, "disagree": 0}, "on_each_pair's_order": {"agree": 14, "disagree": 1}}}, "barrier_eV": {"count": 6, "mean": {"r²SCAN": 2.4, "PBEsol": 2.43, "RPBE": 2.24}, "r²SCAN's_range": [0.73, 3.85], "r²SCAN's_standard_error": 0.44, "methods'_agreement_beyond_0.05_eV": {"on_each_member's_sign": {"agree": 6, "disagree": 0}, "on_each_pair's_order": {"agree": 14, "disagree": 1}}}, "top_over_the_element_eV": {"count": 6, "mean": {"r²SCAN": 5.11, "PBEsol": 4.78, "RPBE": 4.89}, "r²SCAN's_range": [4.4], "r²SCAN's_standard_error": 0.2, "methods'_agreement_beyond_0.05_eV": {"on_each_member's_sign": {"agree": 6, "disagree": 0}, "on_each_pair's_order": {"agree": 11, "disagree": 2, "too_close_to_tell": 2}}}}, "voids": [{"cell": 1, "doubts": ["Some of these results are doubtful; see the notes after them."], "solution_energy_eV": {"r²SCAN": 4.34, "PBEsol": 3.77, "RPBE": 4.23}, "barrier_eV": {"r²SCAN": 0.73, "PBEsol": 0.78, "RPBE": 0.59}, "top_over_the_element_eV": {"r²SCAN": 5.07, "PBEsol": 4.55, "RPBE": 4.83}, "end_over_start_eV": {"r²SCAN": -0.42, "PBEsol": -0.39, "RPBE": -0.43}, "log10_of_the_hop's_rate_per_s": {"100 °C": {"r²SCAN": 3.1, "PBEsol": 2.4, "RPBE": 4.9, "spread": 2.5}, "400 °C": {"r²SCAN": 7.7, "PBEsol": 7.3, "RPBE": 8.7, "spread": 1.4}}, "host_settled_in_another_run_by_eV": {"r²SCAN": 0.7}, "in_r²SCAN": {"start's_distance_from_the_void_Å": 0.9, "at_the_start": {"neighbours": {"W": {"count": 10, "shortest_Å": 2.47, "mean_Å": 2.84}}, "charge_e": -0.28, "volume_Å³": 18.2, "moment_μB": 0.0}, "host_atoms_displaced_over_1_Å_at_the_start": {"C": 1, "W": 1}, "rise_in_the_cell's_pressure_on_insertion_GPa": 3.51, "estimated_change_at_a_relaxed_volume_eV": {"solution_energy": -0.19, "barrier": -0.05}, "at_the_top": {"neighbours": {"W": {"count": 10, "shortest_Å": 2.53, "mean_Å": 2.84}}, "charge_e": -0.29, "volume_Å³": 17.9, "moment_μB": 0.0, "atoms_near": "W -0.76 0.33 -2.39; W 0.83 -1.57 1.83; W 2.20 1.00 0.97; C -2.50 0.54 -1.08; W 0.60 -2.43 -1.24; W -1.79 2.16 0.02; W -2.46 -1.36 -0.30; W -1.84 -0.21 2.17; C 1.17 2.64 0.29; C 2.11 -2.10 -0.02; C 1.27 0.45 2.70; W 1.12 2.22 -1.77; W 2.59 -0.47 -1.66; W 0.24 2.46 2.19; C -1.13 -2.26 2.13; C -1.80 1.98 2.13; C -1.36 -3.15 -0.93"}, "moving_most_across_the_top": "W, 5.8 Å from the guest", "at_the_end": {"neighbours": {"W": {"count": 9, "shortest_Å": 2.69, "mean_Å": 2.98}}, "charge_e": -0.08, "volume_Å³": 20.5, "moment_μB": 0.0}, "jump_Å": 2.63, "neighbours_left_behind": 6, "other_atoms_that_moved_over_1_Å": ["W 3.1", "W 1.9", "C 1.8", "C 1.6"], "band": [[0.0, 0.0], [0.2, 0.38], [0.5, 0.75], [0.5, 0.41], [0.7, 0.57], [1.0, 0.25], [1.3, -0.02], [2.0, 0.35], [2.6, -0.06], [2.7, -0.31], [2.6, -0.44]], "other_bands'_tops_eV": ["1.06", "1.06", "1.08 (unfinished)", "1.86 (unfinished)", "2.12 (unfinished)"], "moved_with_spin": false, "rise_in_the_cell's_pressure_from_start_to_top_GPa": 0.47}, "notes_on_the_results": {"doubts": ["The motion across the top is chiefly that of other atoms, so the barrier of the hopping atom's own step may differ."]}}, {"cell": 1, "took_the_site_of_a_host_atom": "W", "solution_energy_eV": {"r²SCAN": 2.78, "PBEsol": 2.47, "RPBE": 2.75}, "barrier_eV": {"PBEsol": 3.08, "RPBE": 2.92}, "top_over_the_element_eV": {"PBEsol": 5.55, "RPBE": 5.67}, "end_over_start_eV": {"PBEsol": 0.04, "RPBE": -0.03}, "log10_of_the_hop's_rate_per_s": {"100 °C": {"r²SCAN": -27.0, "PBEsol": -28.7, "RPBE": -26.5, "spread": 2.2}, "400 °C": {"r²SCAN": -8.9, "PBEsol": -9.9, "RPBE": -8.7, "spread": 1.2}}, "host_settled_in_another_run_by_eV": {"r²SCAN": 0.63}, "in_r²SCAN": {"start's_distance_from_the_void_Å": 1.8, "at_the_start": {"neighbours": {"C": {"count": 1, "shortest_Å": 2.15, "mean_Å": 2.15}, "W": {"count": 10, "shortest_Å": 2.6, "mean_Å": 2.98}}, "charge_e": 0.17, "volume_Å³": 18.2, "moment_μB": 0.0}, "host_atoms_displaced_over_1_Å_at_the_start": {"C": 1, "W": 1}, "rise_in_the_cell's_pressure_on_insertion_GPa": 4.31, "estimated_change_at_a_relaxed_volume_eV": {"solution_energy": -0.23, "barrier": -0.14}, "at_the_top": {"neighbours": {"W": {"count": 8, "shortest_Å": 2.57, "mean_Å": 2.74}}, "charge_e": -0.34, "volume_Å³": 19.2, "moment_μB": 0.0}, "moving_most_across_the_top": "W, 2.6 Å from the guest", "at_the_end": {"neighbours": {"C": {"count": 1, "shortest_Å": 2.57, "mean_Å": 2.57}, "W": {"count": 11, "shortest_Å": 2.63, "mean_Å": 2.95}}, "charge_e": -0.07, "volume_Å³": 18.2, "moment_μB": 0.0}, "jump_Å": 2.08, "neighbours_left_behind": 4, "other_atoms_that_moved_over_1_Å": ["W 3.1", "C 1.8", "W 1.3", "W 1.1"], "band": [[0.0, 0.0], [0.1, 0.35], [0.3, 1.35], [1.4, 2.74], [1.9, 3.1], [2.1, 2.73], [2.0, 0.74], [2.0, 0.41], [2.1, 0.76], [2.1, 0.42], [2.1, 0.02]], "other_bands'_tops_eV": ["5.48", "3.10 (unfinished)", "4.11 (unfinished)"], "moved_with_spin": false, "rise_in_the_cell's_pressure_from_start_to_top_GPa": 1.11}}, {"cell": 2, "solution_energy_eV": {"r²SCAN": 2.89, "PBEsol": 2.37, "RPBE": 2.85}, "end_over_start_eV": {"PBEsol": 1.83, "RPBE": 1.54}, "log10_of_the_hop's_rate_per_s": {"100 °C": {"r²SCAN": -23.4, "PBEsol": -21.7, "RPBE": -18.4, "spread": 5.0}, "400 °C": {"r²SCAN": -7.0, "PBEsol": -6.0, "RPBE": -4.2, "spread": 2.8}}, "in_r²SCAN": {"start's_distance_from_the_void_Å": 1.8, "at_the_start": {"neighbours": {"W": {"count": 8, "shortest_Å": 2.6, "mean_Å": 2.81}}, "charge_e": -0.15, "volume_Å³": 18.3, "moment_μB": 0.0, "atoms_near": "W 2.43 -0.65 -0.68; C -1.94 0.08 1.78; W 1.36 -1.04 2.07; W -2.47 1.14 0.13; W -0.98 -0.60 -2.48; W -0.29 1.84 2.01; C 0.99 -1.53 -2.08; W -1.24 -2.13 1.29; C 0.20 1.61 -2.33; W -0.05 2.80 -0.55; C 2.73 0.24 1.21; C -2.91 0.12 -1.62; W -0.02 -3.16 -1.18"}, "host_atoms_displaced_over_1_Å_at_the_start": {"C": 3, "W": 1}, "rise_in_the_cell's_pressure_on_insertion_GPa": 3.65, "estimated_change_at_a_relaxed_volume_eV": {"solution_energy": -0.18, "barrier": -0.15}, "at_the_top": {"neighbours": {"W": {"count": 9, "shortest_Å": 2.77, "mean_Å": 3.03}}, "charge_e": 0.08, "volume_Å³": 19.8, "moment_μB": 0.0, "atoms_near": "C -1.15 0.11 2.35; C -2.28 -1.51 0.31; W -0.32 1.12 -2.52; W -0.11 2.64 0.90; W 1.99 1.93 -0.79; C 2.54 -1.37 -0.32; W 1.12 -2.66 0.39; W -2.61 -0.34 -1.29; W 2.59 -0.32 1.45; C 2.11 1.74 1.40; C 0.71 -0.63 -3.04; W -1.29 -2.11 2.02; W -2.35 2.36 -0.55; W 0.81 1.17 3.10; W -3.14 0.01 1.60"}, "moving_most_across_the_top": "C, 2.6 Å from the guest", "at_the_end": {"neighbours": {"C": {"count": 1, "shortest_Å": 2.55, "mean_Å": 2.55}, "W": {"count": 8, "shortest_Å": 2.69, "mean_Å": 2.97}}, "charge_e": -0.09, "volume_Å³": 21.2, "moment_μB": 0.0}, "jump_Å": 2.72, "neighbours_left_behind": 5, "other_atoms_that_moved_over_1_Å": ["W 3.3", "W 2.5", "C 1.3", "C 1.1", "W 1.0"], "band": [[0.0, 0.0], [0.3, 0.54], [0.7, 0.74], [1.0, 0.87], [1.3, 1.4], [1.6, 1.45], [1.8, 1.66], [1.9, 2.44], [2.2, 2.82], [2.4, 2.56], [2.7, 1.88]], "other_bands'_tops_eV": ["3.54", "3.28 (unfinished)", "5.45 (unfinished)", "5.59 (unfinished)"], "moved_with_spin": false, "rise_in_the_cell's_pressure_from_start_to_top_GPa": 1.26}}, {"cell": 2, "solution_energy_eV": {"r²SCAN": 1.21, "PBEsol": 1.15, "RPBE": 1.12}, "barrier_eV": {"r²SCAN": 3.85, "PBEsol": 3.98, "RPBE": 3.64}, "top_over_the_element_eV": {"r²SCAN": 5.06, "PBEsol": 5.14, "RPBE": 4.76}, "end_over_start_eV": {"r²SCAN": 2.41, "PBEsol": 2.48, "RPBE": 2.3}, "log10_of_the_hop's_rate_per_s": {"100 °C": {"r²SCAN": -39.1, "PBEsol": -40.9, "RPBE": -36.2, "spread": 4.7}, "400 °C": {"r²SCAN": -15.7, "PBEsol": -16.7, "RPBE": -14.1, "spread": 2.6}}, "in_r²SCAN": {"start's_distance_from_the_void_Å": 0.9, "at_the_start": {"neighbours": {"W": {"count": 8, "shortest_Å": 2.65, "mean_Å": 2.92}}, "charge_e": -0.24, "volume_Å³": 21.8, "moment_μB": 0.0}, "host_atoms_displaced_over_1_Å_at_the_start": {"C": 5, "W": 2}, "rise_in_the_cell's_pressure_on_insertion_GPa": 6.55, "estimated_change_at_a_relaxed_volume_eV": {"solution_energy": -0.58, "barrier": -0.53}, "at_the_top": {"neighbours": {"W": {"count": 8, "shortest_Å": 2.64, "mean_Å": 2.8}}, "charge_e": -0.28, "volume_Å³": 19.5, "moment_μB": 0.0}, "moving_most_across_the_top": "the guest", "at_the_end": {"neighbours": {"W": {"count": 9, "shortest_Å": 2.6, "mean_Å": 2.91}}, "charge_e": -0.19, "volume_Å³": 19.1, "moment_μB": 0.0}, "jump_Å": 2.91, "neighbours_left_behind": 4, "other_atoms_that_moved_over_1_Å": ["C 1.8", "C 1.7", "C 1.7", "W 1.3", "C 1.1", "W 1.0"], "band": [[0.0, 0.0], [0.2, 0.53], [0.3, 0.53], [0.3, 0.58], [0.4, 1.06], [0.9, 2.4], [1.8, 3.42], [2.3, 3.74], [2.7, 3.77], [3.0, 3.2], [2.9, 2.34]], "other_bands'_tops_eV": ["9.12 (unfinished)"], "moved_with_spin": false, "rise_in_the_cell's_pressure_from_start_to_top_GPa": 2.49}}, {"cell": 3, "solution_energy_eV": {"r²SCAN": 1.84, "PBEsol": 1.35, "RPBE": 1.75}, "barrier_eV": {"r²SCAN": 2.56, "PBEsol": 2.57, "RPBE": 2.44}, "top_over_the_element_eV": {"r²SCAN": 4.4, "PBEsol": 3.93, "RPBE": 4.19}, "end_over_start_eV": {"r²SCAN": 1.86, "PBEsol": 2.23, "RPBE": 1.92}, "log10_of_the_hop's_rate_per_s": {"100 °C": {"r²SCAN": -21.7, "PBEsol": -21.9, "RPBE": -20.0, "spread": 1.9}, "400 °C": {"r²SCAN": -6.1, "PBEsol": -6.1, "RPBE": -5.1, "spread": 1.0}}, "in_r²SCAN": {"start's_distance_from_the_void_Å": 0.7, "at_the_start": {"neighbours": {"C": {"count": 1, "shortest_Å": 2.47, "mean_Å": 2.47}, "W": {"count": 11, "shortest_Å": 2.55, "mean_Å": 2.96}}, "charge_e": -0.15, "volume_Å³": 18.4, "moment_μB": 0.0, "atoms_near": "C 0.49 0.17 -2.42; W 2.17 -1.31 0.31; W -2.44 0.25 0.96; W -0.40 -1.64 2.11; W -0.48 2.50 0.93; W -0.02 -1.89 -2.26; W 2.29 1.88 0.31; C -2.23 1.98 -0.15; W -1.69 0.56 -2.40; W 0.71 2.23 -2.14; W 1.46 0.07 2.83; W -1.98 -2.62 -0.10; C -2.03 -1.70 -2.05; W 2.55 -0.34 -2.18; C 1.37 2.08 2.33; C -1.90 -0.32 2.87"}, "host_atoms_displaced_over_1_Å_at_the_start": {"C": 2}, "rise_in_the_cell's_pressure_on_insertion_GPa": 3.74, "estimated_change_at_a_relaxed_volume_eV": {"solution_energy": -0.19, "barrier": -0.17}, "at_the_top": {"neighbours": {"C": {"count": 1, "shortest_Å": 2.56, "mean_Å": 2.56}, "W": {"count": 9, "shortest_Å": 2.59, "mean_Å": 2.89}}, "charge_e": -0.23, "volume_Å³": 19.6, "moment_μB": 0.0}, "moving_most_across_the_top": "W, 2.6 Å from the guest", "at_the_end": {"neighbours": {"W": {"count": 8, "shortest_Å": 2.64, "mean_Å": 2.84}}, "charge_e": -0.28, "volume_Å³": 20.6, "moment_μB": 0.0}, "jump_Å": 2.22, "neighbours_left_behind": 7, "other_atoms_that_moved_over_1_Å": ["W 2.2", "W 1.7"], "band": [[0.0, 0.0], [0.1, 0.2], [0.2, 1.18], [0.4, 1.98], [0.5, 2.42], [0.7, 2.23], [0.8, 2.16], [1.4, 2.1], [2.0, 1.74], [2.2, 1.79], [2.2, 1.73]], "band's_warnings": ["neb_end_point"], "other_bands'_tops_eV": ["5.19", "3.11 (unfinished)", "3.51 (unfinished)", "4.39 (unfinished)"], "moved_with_spin": false, "rise_in_the_cell's_pressure_from_start_to_top_GPa": 1.36}}, {"cell": 3, "solution_energy_eV": {"r²SCAN": 3.16, "PBEsol": 2.98, "RPBE": 3.2}, "barrier_eV": {"r²SCAN": 1.64, "PBEsol": 1.58, "RPBE": 1.53}, "top_over_the_element_eV": {"r²SCAN": 4.81, "PBEsol": 4.57, "RPBE": 4.72}, "end_over_start_eV": {"r²SCAN": 0.96, "PBEsol": 0.96, "RPBE": 0.78}, "log10_of_the_hop's_rate_per_s": {"100 °C": {"r²SCAN": -9.3, "PBEsol": -8.5, "RPBE": -7.7, "spread": 1.6}, "400 °C": {"r²SCAN": 0.8, "PBEsol": 1.3, "RPBE": 1.7, "spread": 0.9}}, "in_r²SCAN": {"start's_distance_from_the_void_Å": 1.5, "at_the_start": {"neighbours": {"W": {"count": 9, "shortest_Å": 2.6, "mean_Å": 2.81}}, "charge_e": -0.35, "volume_Å³": 18.9, "moment_μB": 0.0}, "host_atoms_displaced_over_1_Å_at_the_start": {"C": 1, "W": 2}, "rise_in_the_cell's_pressure_on_insertion_GPa": 4.78, "estimated_change_at_a_relaxed_volume_eV": {"solution_energy": -0.32, "barrier": -0.03}, "at_the_top": {"neighbours": {"W": {"count": 10, "shortest_Å": 2.64, "mean_Å": 2.98}}, "charge_e": -0.26, "volume_Å³": 20.5, "moment_μB": 0.0, "atoms_near": "W 1.89 -1.79 -0.47; C -2.73 -0.19 0.30; W 0.92 2.51 0.66; W -2.20 1.80 -0.16; W -0.54 -1.31 2.49; W -0.71 1.64 -2.27; W -2.37 -1.02 -1.52; W 2.25 0.29 2.11; W -0.51 -2.98 -0.83; W -0.05 -1.07 -3.07; C 1.95 -0.94 -2.44; C -0.77 -2.96 1.21; C 2.17 -1.75 1.76; C -1.64 2.04 2.01; W -0.03 1.28 3.10"}, "moving_most_across_the_top": "W, 2.9 Å from the guest", "at_the_end": {"neighbours": {"C": {"count": 1, "shortest_Å": 2.51, "mean_Å": 2.51}, "W": {"count": 8, "shortest_Å": 2.63, "mean_Å": 2.87}}, "charge_e": 0.07, "volume_Å³": 18.6, "moment_μB": 0.0}, "jump_Å": 2.73, "neighbours_left_behind": 5, "other_atoms_that_moved_over_1_Å": ["W 2.3", "W 1.5", "C 1.2", "W 1.1", "C 1.0"], "band": [[0.0, 0.0], [0.2, 0.95], [1.0, 1.45], [1.3, 1.76], [1.3, 1.59], [1.6, 1.59], [1.7, 1.58], [1.9, 1.69], [2.3, 1.58], [2.6, 1.36], [2.7, 1.03]], "other_bands'_tops_eV": ["2.75 (unfinished)", "3.34 (unfinished)"], "moved_with_spin": false, "rise_in_the_cell's_pressure_from_start_to_top_GPa": 0.2}}], "run_times": ["a search for paths on the learned potential PET-MAD-S 1.6 (109 atoms): 5,297 s on 16 vCPUs (AMD EPYC).", "r²SCAN relaxations and elastic bands in our DFT code, for a guest in a void, 17 runs (109 atoms): 30 to 124 s each on one H100.", "searches for saddles and their ends with a learned potential, and not DFT, 8 runs (109 atoms): 11 to 151 s each on one shared H100.", "a search for paths on the learned potential PET-MAD-S 1.6, 3 runs (109 atoms): 1,734 to 2,109 s each on 4 vCPUs (AMD EPYC, Intel Xeon).", "searches for lower electronic states, and single points in r²SCAN, PBEsol and RPBE, in our DFT code, 6 runs (109 atoms): 78 to 85 s each on one H100.", "r²SCAN relaxation of an element's crystal in our DFT code (2 atoms): 18 s on 8 vCPUs (AMD EPYC).", "PBEsol relaxation of an element's crystal in our DFT code (2 atoms): 12 s on 8 vCPUs (AMD EPYC).", "RPBE relaxation of an element's crystal in our DFT code (2 atoms): 16 s on 8 vCPUs (AMD EPYC).", "searches for lower electronic states, and single points in r²SCAN, PBEsol and RPBE, in our DFT code, 3 runs (108 atoms): 27 to 38 s each on one H200."]}